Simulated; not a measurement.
{"formula": "Rb2CrI6", "space_group": "Fm-3m", "property": "relaxed structure and formation energy", "method": {"name": "r²SCAN+U+rVV10 (U = 1 eV on Cr)", "program": "dft", "known_error": "On oxides and halides with a U in our tests, it missed measured formation enthalpies by 0.03 eV per atom and volumes by 2% on average. Its competing phases and elements may have used any of our builds. Put on one zero, their energies agreed within 0.13 meV per atom in nine of ten, but about one magnetic run in fifty ended in another state."}, "notes": ["A learned potential took the relaxation's first steps, and DFT finished it. No distortion of lower symmetry was looked for, except any that an order of spins or orbitals brings, so the crystal may be unstable against one.", "The values with spin–orbit coupling rest on a further run, with no atom moved and the spins started along c. All the others leave it out.", "The hull is built from a list of measured and predicted phases of these elements, in the same method. Most of those were relaxed by a learned potential and then loosely by DFT, which in a few left the potential's cell as it was.", "The energies of the metals with a U, and of O₂, F₂ and Cl₂, each have a shift that is fitted to measured formation enthalpies.", "The states at the Fermi level are averaged over about 0.1 eV.", "The formation energy is relative to bcc Rb, Cr's fitted energy and solid I₂.", "Our list of phases has no other structure of this formula, so none was compared.", "r²SCAN+U+rVV10 can choose the wrong magnetic order, or give one to a crystal that really has none."], "caution": "Some of these results are doubtful; see the notes after them.", "values": {"formation_energy_eV_per_atom": -0.981, "energy_above_hull_meV_per_atom": 42, "band_gap_eV": 0.0, "states_at_fermi_level_per_eV_per_atom": 0.69, "unenhanced_sommerfeld_coefficient_mJ_per_K2_per_mol_of_atoms": 1.64, "density_g_per_cm3": 4.71, "volume_Å3_per_atom": 38.6, "magnetic_order": "antiferromagnetic", "kind_of_order_is_decided_in_this_method": true, "net_moment_μB_per_formula_unit": 0.0, "formation_energy_with_spin_orbit_eV_per_atom": -0.984, "band_gap_with_spin_orbit_eV": 0.0, "states_at_fermi_level_with_spin_orbit_per_eV_per_atom": 0.86, "dimensions_of_bonding": 3, "is_polar": false, "nearest_neighbours_Å": {"Cr–I": 2.73, "Rb–I": 3.95}, "neighbours": {"Rb": "12 I at 3.95 Å [RbI₁₂ cuboctahedron]", "Cr": "6 I at 2.73 Å [CrI₆ octahedron]", "I": "1 Cr at 2.73 Å and 4 Rb at 3.95 Å"}, "lowest_mixture_of_other_formulas": [{"formula": "CrI3", "space_group": "P3_112", "share_of_atoms": 0.444, "formation_energy_eV_per_atom": -0.566, "structure_is_from": "the Materials Project"}, {"formula": "RbI", "space_group": "Fm-3m", "share_of_atoms": 0.333, "formation_energy_eV_per_atom": -1.71, "structure_is_from": "the Materials Project"}, {"formula": "RbI3", "space_group": "Pnma", "share_of_atoms": 0.222, "formation_energy_eV_per_atom": -0.905, "structure_is_from": "the Materials Project"}], "energy_above_that_mixture_meV_per_atom": 42}, "structure": {"cell": {"a": 11.159}, "sites": [["Rb", "8c", 0.25, 0.25, 0.25], ["Cr", "4a", 0, 0, 0], ["I", "24e", 0.2444, 0, 0]], "relaxed_in": "r²SCAN+U+rVV10 (U = 1 eV on Cr)", "before_relaxation": {"source": "a calculated one from the Alexandria database", "space_group": "Fm-3m", "cell": {"a": 11.445}, "sites": [["Rb", "8c", 0.25, 0.25, 0.25], ["Cr", "4a", 0, 0, 0], ["I", "24e", 0.2388, 0, 0]]}}, "notes_on_the_results": {"notes": ["Occupations of the d shells' natural orbitals, out of 1 for each spin, with U = 1 eV on Cr: Cr, majority 0.99 × 3, 0.51 × 2 and minority 0.25 × 2, 0.06 × 3.", "The electrons with a U may settle in several states, and this is the lowest that a search found in this cell.", "Spin–orbit coupling's change in the states at the Fermi level is so large that it may come from a sharp peak in the density of states, and is then unreliable.", "The crystal comes out as a metal with its U, which suits insulators: a U favours moments, and an order of charges or orbitals that would open a gap can be missed."]}, "run_times": {"relaxation_and_ground_state": ["The learned potential PET-OMat, first guess at the structure, which DFT may not use (9 atoms): 13 s on 4 vCPUs (Intel Xeon).", "r²SCAN+U+rVV10 single point, 20 runs (spin-polarised): from 17 s (9 atoms, 3×3×3 k-mesh) to 45 s (18 atoms, 16 k-points, light settings) on 4 vCPUs (Intel Xeon), summing to 9.6 min.", "r²SCAN+U+rVV10 single point, 5 runs (18 atoms, spin-polarised, light settings): from 9 s (64 k-points) to 20 s (32 k-points) on 16 vCPUs (Intel Xeon), summing to 68 s.", "r²SCAN+U+rVV10 search for the lowest filling of the orbitals, 2 runs (spin-polarised, light settings): 32 s (9 atoms, 2×2×2 k-mesh) and 55 s (18 atoms, 4 k-points) on 4 vCPUs (Intel Xeon).", "r²SCAN+U+rVV10 relaxation, 4 runs (spin-polarised): from 15 s (9 atoms, 8×8×8 k-mesh, 2 steps) to 56 s (18 atoms, 256 k-points, 2 steps) on 16 vCPUs (Intel Xeon), summing to 1.9 min.", "r²SCAN+U+rVV10 single point with band energies (18 atoms, 256 k-points, bands at 56 k-points, spin-polarised): 2.0 min on 16 vCPUs (Intel Xeon).", "r²SCAN+U+rVV10 single point with density of states (18 atoms, 32 k-points, 256-point k-mesh for the density of states, spin-polarised): 51 s on 16 vCPUs (Intel Xeon).", "r²SCAN+U+rVV10+SOC single point with density of states (18 atoms, 32 k-points, 256-point k-mesh for the density of states): 5.4 min on 16 vCPUs (Intel Xeon).", "Together these used 3.7 vCPU-hours."]}}